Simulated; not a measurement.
{"formula": "YPd2Sb", "space_group": "Fm-3m", "property": "Seebeck coefficient against doping and temperature", "of": {"carriers": "electrons"}, "method": {"name": "Boltzmann equation at a constant relaxation time, on r²SCAN's bands with spin–orbit coupling", "program": "The DFT code and BoltzTraP2 26.3.1", "known_error": "In our tests on six undoped semimetals at 300 K, it had the wrong sign in four, and missed the measured coefficients by 9 to 177 μV/K. In later tests with the DFT code on ScAs and WSi₂, whose bands overlap by over 1 eV, it had the right signs, and missed their small coefficients by up to 7 μV/K. Our only test on a doped crystal whose bands overlap by over 0.1 eV in r²SCAN was Cu₃SbSe₄, which is really a semiconductor, and there it missed measured coefficients by up to 340 μV/K."}, "notes": ["Each mass is that of one parabolic band with as many electrons and the same conductivity or Seebeck coefficient. Those are of the electrons alone, and count the undoped crystal's own among them.", "While one sign of carrier conducts, the coefficient depends on how the relaxation time changes with energy, and not on its length. The second set of values has scattering in proportion to the density of states, which in doped crystals missed measurements by more, nearly always falling short, and sometimes had the wrong sign. Among undoped semimetals it had the measured sign in CoSi, NbP, NbAs, TaAs and ScAs, but on r²SCAN's bands not in Fe₂VAl.", "Doping only moves the Fermi level in the static crystal's bands, which is crude at 10²¹ per cm³. Phonon drag and polarons are left out, and whether the crystal can be so doped or so heated isn't calculated."], "caution": "Some of these results are doubtful; see the notes after them.", "values": {"net_doping_per_cm3": [1e+18, 1e+19, 1e+20, 1e+21], "seebeck_coefficient_microvolt_per_K": {"300 K": [-6, -6, -5, -4], "600 K": [-12, -12, -12, -9], "900 K": [-15, -15, -15, -14]}, "seebeck_coefficient_with_scattering_by_density_of_states_microvolt_per_K": {"300 K": [-14, -14, -13, -9], "600 K": [-21, -21, -21, -19], "900 K": [-25, -25, -25, -26]}, "conductivity_over_relaxation_time_1e18_per_ohm_m_s": {"300 K": [250, 250, 250, 260], "600 K": [240, 240, 240, 250], "900 K": [240, 240, 240, 250]}, "undoped_seebeck_coefficient_microvolt_per_K": {"300 K": -6, "600 K": -12, "900 K": -15}, "undoped_seebeck_coefficient_with_scattering_by_density_of_states_microvolt_per_K": {"300 K": -14, "600 K": -21, "900 K": -25}, "undoped_conductivity_over_relaxation_time_1e18_per_ohm_m_s": {"300 K": 250, "600 K": 240, "900 K": 240}, "undoped_carriers_of_each_sign_per_cm3": {"300 K": 1.3e+21, "600 K": 1.4e+21, "900 K": 1.5e+21}, "fermi_level_above_the_conduction_band_bottom_eV": {"300 K": [0.21, 0.21, 0.22, 0.28], "600 K": [0.22, 0.22, 0.22, 0.28], "900 K": [0.22, 0.22, 0.22, 0.29]}, "conductivity_mass_in_electron_masses": {"300 K": [0.41, 0.41, 0.41, 0.41], "600 K": [0.42, 0.42, 0.42, 0.43], "900 K": [0.43, 0.43, 0.43, 0.44]}, "seebeck_mass_in_electron_masses": {"300 K": [1.9, 1.9, 1.8, 1.6], "600 K": [1.8, 1.8, 1.8, 1.6], "900 K": [1.7, 1.7, 1.7, 1.6]}, "highest_power_factor_over_relaxation_time_1e10_W_per_m_K2_s": {"300 K": 0.81, "600 K": 3.4, "900 K": 5.4}, "doping_at_that_power_factor_per_cm3": {"300 K": 1e+17, "600 K": 1e+17, "900 K": 3e+20}, "seebeck_coefficient_at_that_power_factor_microvolt_per_K": {"300 K": -6, "600 K": -12, "900 K": -15}, "overlap_of_these_bands_eV": 0.79}, "structure": {"cell": {"a": 6.773}, "sites": [["Y", "4a", 0, 0, 0], ["Pd", "8c", 0.25, 0.25, 0.25], ["Sb", "4b", 0.5, 0.5, 0.5]], "relaxed_in": "r²SCAN", "starting_structure": "a calculated one from the Materials Cloud three-dimensional crystals database, as copied in the data set Massive Atomic Diversity"}, "ground_state": {"method": "r²SCAN", "program": "dft", "energy_above_hull_meV_per_atom": 120, "magnetic_order": "none"}, "notes_on_the_results": {"notes": ["The undoped crystal's own electrons and holes change the coefficient by 10 μV/K or more up to 10²¹ per cm³ at 300 K, up to 10²¹ at 600 K and up to 10²¹ at 900 K, and the second set's often at heavier doping and lower temperature too. Those values hang on the overlap, and on giving electrons and holes the same relaxation time. HSE06 gives these bands no gap.", "The bands have an overlap of 0.79 eV, against an overlap of 0.81 eV without spin–orbit coupling. A narrow gap or an overlap can change much with the method, and these results with it.", "Within 0.3 eV of their bottom, the conduction bands have minima at X (3 valleys). Valleys with a barrier of under 15 meV between them count as one.", "BoltzTraP2 interpolated the bands from 639 k-points that symmetry leaves distinct, and misses further points in and around the overlap by about 1 meV.", "If the real crystal has a gap, even HSE06 may leave it too narrow or closed, since the structure was relaxed without one, which can move the bonds that set it.", "The undoped values hang on the overlap, and the coefficient above all on the assumption that electrons and holes have the same relaxation time.", "The highest power factor is sought among the dopings of 10¹⁷ to 10²¹ per cm³ that give the coefficient the carriers' own sign, and leave the Fermi level within 0.5 eV of the overlap. At 300 and 600 K it is still rising at one of those limits. At 300, 600 and 900 K its coefficient is under 100 μV/K in size, so the carriers' own conduction of heat would leave a poor thermoelectric."]}, "run_times": {"this_property": ["r²SCAN+SOC single point with band energies (4 atoms, 9×9×9 k-mesh, bands at 29 k-points): 15 s on 4 vCPUs (AMD EPYC).", "r²SCAN+SOC single point with band energies, 3 runs (4 atoms, 9×9×9 k-mesh): from 8 s (bands at 143 k-points) to 14 s (bands at 253 k-points) on 16 vCPUs (AMD EPYC), summing to 33 s.", "BoltzTraP2, band interpolation and Boltzmann transport (4 atoms, 7 bands, 639 irreducible k-points): 24 s on 4 vCPUs (Intel Xeon).", "BoltzTraP2, band interpolation and search for valleys (4 atoms, 7 bands, 639 irreducible k-points): 22 s on 4 vCPUs (Intel Xeon).", "Together these used 13 vCPU-minutes."]}}